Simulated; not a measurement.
{"formula": "Na2S2O7", "space_group": "P-1", "property": "large polarons", "method": {"name": "r²SCAN, by Fröhlich's model and Feynman's solution of it, from the band masses, the Born charges and the vibrations at Γ", "program": "dft", "known_error": "In our tests on six simple semiconductors and halides, the electrons' coupling lay within 20% of the value that follows from measurements in five (listed by Devreese, arXiv:cond-mat/0004497) and was half of it in CuCl (whose measured phonon we took from memory), and holes, edges of d or f bands and compounds of Pb, Bi or Po weren't tested."}, "notes": ["Masses are in electron masses, at the polar phonons' energy from each band edge, and α is the Fröhlich coupling. The model leaves out short-range forces, which can trap a carrier whatever its α.", "Here k is in the reciprocal vectors of the cell that is given.", "The remaining notes are on the crystal's structure and ground state.", "The gap in r²SCAN is typically 20 to 30% too narrow, by our tests."], "caution": "Some of these results are doubtful; see the notes after them.", "structure": {"cell": {"a": 6.751, "b": 6.818, "c": 6.861, "alpha": 83.57, "beta": 62.97, "gamma": 83.66}, "sites": [["Na", "2i", 0.1184, 0.1655, 0.255], ["Na", "2i", 0.2712, 0.3616, 0.6749], ["S", "2i", 0.2336, 0.6596, 0.2501], ["S", "2i", 0.3581, 0.8587, 0.8134], ["O", "2i", 0.0845, 0.8291, 0.35], ["O", "2i", 0.1161, 0.5101, 0.2172], ["O", "2i", 0.2061, 0.74, 0.7912], ["O", "2i", 0.2645, 0.0526, 0.8917], ["O", "2i", 0.3777, 0.5842, 0.3492], ["O", "2i", 0.4159, 0.739, 0.0096], ["O", "2i", 0.4183, 0.1437, 0.3639]], "relaxed_in": "r²SCAN", "starting_structure": "a measured one from the Crystallography Open Database"}, "values": {"electron_frohlich_coupling": 3.73, "electron_polaron_binding_meV": 183, "electron_polaron_mass_m_e": 1.3, "hole_frohlich_coupling": 13.0, "hole_polaron_binding_meV": null, "hole_polaron_mass_m_e": null, "mean_longitudinal_polar_phonon_meV": 47}, "ground_state": {"method": "r²SCAN", "program": "dft", "energy_above_hull_meV_per_atom": 0, "magnetic_order": "none"}, "notes_on_the_results": {"notes": ["ε∞ is 2.26 and ε₀ is 5.77, and 1/ε∞ − 1/ε₀, as a mean over directions, is 0.267. The longitudinal polar modes that screen most lie between 16 and 164 meV. One mean stands for them only roughly.", "Electrons, at Γ: the conductivity mass is 0.57, and α uses ⟨√m⟩² = 0.57. Summed over the polar modes, α is 3.73, and with a mean phonon of 47 meV the length √(ħ/2mω) is 12.0 Å. The polaron is bound by 183 meV, and its mass is 1.3.", "Holes, at the zone-boundary point k = (0.5, 0.5, 0): the conductivity mass is 6.9, and α uses ⟨√m⟩² = 7.1. Summed over the polar modes, α is 12.99, and with a mean phonon of 47 meV the length √(ħ/2mω) is 3.4 Å. The polaron is bound by 979 meV, and its mass is 3500. The polaron's binding and mass count as no value, since so strongly coupled a carrier may well trap itself and hop, which a large polaron's model doesn't describe."]}, "run_times": {"this_property": ["r²SCAN DFPT Γ-point phonons, permittivity and Born charges with their ground state (22 atoms, 36 k-points, further k-points of its own for the field's response): 53 s on 16 vCPUs (AMD EPYC).", "r²SCAN single point with band energies, 2 runs (22 atoms, 36 k-points, bands at 189 k-points): 12 to 14 s each on 16 vCPUs (AMD EPYC).", "Together these used 21 vCPU-minutes."]}}